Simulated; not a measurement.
{"material": "amorphous Zr₅₀N₄₀Ta₁₀", "nominal_atomic_percent": {"N": 40.0, "Ta": 10.0, "Zr": 50.0}, "how_its_cells_were_made": "The learned potential PET-MAD-S 1.6 cooled 6 melts of about 100 atoms (starting temperature 3900 to 4500 K) at 90 to 810 K/ps, with its pressure corrected to DFT's, to 45% of their starting temperature, and then to 300 K in a few ps. VASP, in r²SCAN at one k-point, without spin, then relaxed each glass's atoms and volume at 0 K. Springs keep nitrogen atoms from pairing while a cell is hot, so a real melt might lose that nitrogen as gas. So fast a quench leaves more disorder than a real glass has, and the composition may really crystallise or unmix.", "cell": "Number 3 of 6. One cell's values scatter about the glass's.", "atoms_in_the_cell": {"N": 40, "Ta": 10, "Zr": 50}, "structure": {"method": "A learned potential's quench, relaxed in r²SCAN by VASP.", "cubic_cell_side_angstrom": 11.469, "positions_angstrom": {"N": [[6.85, 1.75, 9.62], [9.22, 5.48, 11.08], [8.98, 10.61, 6.86], [10.43, 5.59, 8.14], [5.79, 7.2, 11.09], [2.71, 2.1, 1.48], [6.84, 6.82, 4.02], [6.32, 4.06, 4.16], [0.51, 6.91, 10.64], [0.24, 5.57, 5.12], [8.85, 0.46, 0.13], [0.71, 0.77, 7.17], [1.62, 4.08, 9.21], [8.35, 2.08, 7.34], [5.24, 4.74, 7.22], [4.02, 4.69, 10.23], [6.88, 7.25, 8.02], [0.82, 8.36, 4.17], [1.84, 10.68, 1.29], [9.35, 8.12, 9.46], [5.85, 10.46, 9.13], [7.06, 9.49, 3.15], [8.06, 0.62, 3.23], [1.03, 9.19, 6.96], [0.85, 11.2, 4.33], [10.75, 0.48, 9.55], [5.24, 1.7, 7.03], [0.6, 4.13, 0.65], [2.74, 3.88, 6.17], [2.81, 10.29, 9.72], [6.04, 1.64, 1.07], [10.66, 9.68, 0.51], [8.88, 3.32, 3.28], [4.17, 10.51, 3.8], [4.62, 7.68, 2.41], [5.24, 10.18, 0.75], [3.8, 10.43, 6.84], [1.89, 6.68, 7.73], [10.71, 2.04, 1.89], [9.78, 9.82, 3.71]], "Ta": [[9.58, 3.7, 7.46], [0.96, 2.91, 2.3], [7.95, 5.18, 3.34], [8.45, 8.03, 4.1], [3.6, 9.57, 1.97], [2.38, 6.06, 9.68], [5.19, 5.72, 3.43], [1.18, 6.04, 1.0], [1.15, 7.28, 5.86], [4.85, 0.16, 5.51]], "Zr": [[5.34, 6.19, 9.16], [4.66, 2.96, 2.24], [9.62, 10.17, 10.08], [10.98, 6.67, 3.32], [2.59, 0.59, 3.07], [1.54, 1.9, 5.64], [3.57, 3.52, 8.23], [6.66, 0.03, 10.96], [6.6, 3.24, 7.99], [0.36, 9.63, 2.51], [11.16, 0.55, 0.37], [2.15, 4.77, 4.17], [1.45, 8.99, 11.11], [3.09, 0.37, 11.45], [2.6, 7.36, 3.28], [5.55, 3.09, 10.81], [8.86, 10.28, 1.81], [10.77, 9.51, 5.57], [7.67, 2.38, 4.81], [9.01, 1.92, 9.81], [3.76, 6.14, 6.31], [10.53, 3.79, 4.6], [6.4, 8.34, 1.35], [7.88, 10.7, 4.9], [9.84, 6.33, 6.15], [5.6, 8.99, 7.41], [7.19, 0.28, 7.8], [4.7, 3.26, 5.4], [10.08, 0.94, 6.79], [7.25, 5.49, 0.35], [2.39, 9.94, 5.23], [8.48, 6.12, 9.07], [4.09, 6.07, 0.68], [11.34, 7.71, 8.55], [6.77, 6.08, 6.17], [4.66, 9.08, 10.41], [9.97, 4.26, 1.35], [11.14, 4.84, 10.07], [4.15, 0.24, 8.5], [0.93, 4.75, 7.17], [2.44, 3.45, 11.24], [2.86, 8.65, 8.08], [8.46, 8.65, 7.42], [0.63, 2.13, 8.89], [5.41, 8.57, 4.32], [0.88, 10.74, 8.63], [8.2, 1.94, 1.61], [10.04, 7.48, 0.18], [5.92, 11.41, 2.59], [10.5, 0.71, 3.64]]}}, "density": {"method": "The volume that VASP's r²SCAN gave after the learned potential's quench.", "known_error": "Against 31 measured amorphous metals it was 3% high on average, and its root-mean-square error in a change was 9%.", "g_per_cm3": 7.63}, "resistivity": {"method": "Calculated by the Kubo–Greenwood formula, in r²SCAN without spin, by our plane-wave PAW DFT code, at 500 eV on a shifted 3×3×3 mesh. The formula's delta function is broadened to a half-width of 0.1 eV at 1/e of its height. The conductivity is averaged over the axes. The structure is VASP's relaxed one, with no thermal motion, so the temperature enters only by the Fermi function. Spin–orbit coupling, localisation beyond the cell, and a real sample's impurities, voids and surfaces are left out.", "known_error": "It narrowly missed our bar on 93 measured amorphous metals with under 40% of Mn, Fe and Co. It was about 10% low on average, and the root-mean-square error of the logarithm was 26% (32% among films), against 53% for one constant. By a split made afterwards, the 71 that are based on transition metals give 21% against 28%, with 83% of clearly different pairs in the right order, where our bar is 85%. All ten that measure over 300 µΩ cm came out at 0.4 to 0.7 of that. Only one of the 93 held nitrogen, and none was a boride or phosphide of an early transition metal.", "cautions": ["Some of these results are doubtful; see the notes after them."], "at_300_k_microohm_cm": 273.0, "at_other_broadenings_microohm_cm": {"0.05 eV": 276.0, "0.2 eV": 264.0, "0.4 eV": 248.0}, "notes_on_the_results": {"cautions": ["In this cell, the program found no broadening at which the conductivity is level at 300 K.", "The ten checked alloys that were calculated at over 200 µΩ cm came out at 0.5 to 1.4 of their measured values, and mostly too low."]}}, "density_of_states": {"method": "Our sums over the same levels, in r²SCAN without spin, by our plane-wave PAW DFT code, each broadened by exp(−x²/s²) with s = 0.15 eV, and counting both spins.", "known_error": "It wasn't checked against measurements. A measured Sommerfeld coefficient is larger than the bare one, by the electrons' coupling to vibrations and spins.", "at_the_fermi_level_per_ev_and_atom": 0.43}, "run_times": ["r²SCAN ground state and Kubo–Greenwood sums in our DFT code (100 atoms): 178 s on 16 vCPUs (AMD EPYC)."]}